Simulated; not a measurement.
{"formula": "TmIrSn", "space_group": "P-62m", "property": "electron–phonon coupling and superconductivity", "method": {"name": "Harmonic phonons and their coupling to the electrons by linear response in r²SCAN, without spin–orbit coupling, and then the isotropic Eliashberg equations, with an assumed μ* of 0.13, the conventional value (arXiv:cond-mat/9604124), which we take at the phonons' root mean square energy", "program": "our DFT code", "known_error": "In our tests on 39 superconductors it gave 0.3 to 5.5 times the measured transition temperature, and typically 1.3 times, on 20 its λ was typically 1.5 times the value inferred from experiment, and a few metals that hardly superconduct, or don't, got transitions of up to 12 K, but no crystal in those tests has 4f moments."}, "notes": ["The mesh of phonons stands for a supercell 11 Å wide. The electrons' smearing of 0.4 eV, with which the phonons were calculated, can hide a weak charge-density wave. For the sums over the Fermi surface, the phonons and their coupling were interpolated onto a much denser mesh.", "The 4f moments of Tm, which would break the pairs and could remove any transition, are left out. Spin–orbit coupling is left out, which may matter with Ir.", "Our own script gets the gap at 0 K, which is Δ and not 2Δ, from the isotropic transition by Mitrović's fit, the coherence length from that gap, and the penetration depth from λ and the plasma energy, as means over directions for a crystal without defects.", "The remaining notes are on the crystal's structure and ground state.", "Tm is calculated as trivalent, with its 4f electrons held in the core, so their moment and levels are left out. Its PAW file is pslibrary's, regenerated with an added f projector that was set by agreement with VASP.", "The ground state's values with spin–orbit coupling are our DFT code's without it, plus the changes that VASP finds in r²SCAN, since our DFT code can't add it with our PAW files that hold 4f electrons in the core."], "caution": "Some of these results are doubtful; see the notes after them.", "values": {"electron_phonon_coupling_lambda": 0.61, "lambda_by_the_element_that_moves": {"Tm": 0.21, "Ir": 0.24, "Sn": 0.16}, "three_lowest_branches_share_of_lambda_percent": 37, "most_strongly_coupled_share_of_the_zone_that_gives_half_of_lambda_percent": 32, "superconducting_temperature_without_4f_moments_K": 1.5, "superconducting_temperature_at_other_mu_star_without_4f_moments_K": {"0.10": 2.3, "0.16": 0.97}, "superconducting_temperature_anisotropic_without_4f_moments_K": 2.7, "superconducting_temperature_by_mcmillans_formula_without_4f_moments_K": 1.8, "superconducting_temperature_by_allen_and_dynes_formula_without_4f_moments_K": 1.8, "superconducting_gap_without_4f_moments_meV": 0.23, "gap_spread_without_4f_moments_percent": 170, "london_penetration_depth_without_4f_moments_nm": 68, "coherence_length_without_4f_moments_nm": 230, "sommerfeld_coefficient_with_phonon_enhancement_mJ_per_K2_per_mol_of_formula_units": 6.9, "states_of_both_spins_at_fermi_level_per_eV_per_atom": 0.61, "plasma_energy_eV": 3.7, "root_mean_square_fermi_speed_1e6_m_per_s": 0.42, "coupling_weighted_logarithmic_mean_phonon_energy_meV": 8.9, "coupling_weighted_root_mean_square_phonon_energy_meV": 12, "lambda_times_mean_square_phonon_energy_meV2": 85, "phonon_energy_below_which_half_of_lambda_lies_meV": 11, "highest_phonon_energy_meV": 24}, "structure": {"cell": {"a": 7.446, "c": 3.827}, "sites": [["Tm", "3f", 0.4037, 0, 0], ["Ir", "1a", 0, 0, 0], ["Ir", "2d", "1/3", "2/3", 0.5], ["Sn", "3g", 0.737, 0, 0.5]], "relaxed_in": "r²SCAN", "starting_structure": "a calculated one from the Materials Project"}, "ground_state": {"method": "r²SCAN", "program": "our DFT code", "energy_above_hull_meV_per_atom": 0, "magnetic_order_without_4f_moments": "none"}, "notes_on_the_results": {"notes": ["The anisotropic transition temperature is from equations that let the gap vary over the Fermi surface, and follow the density of states away from the Fermi level. At a quarter of that temperature, the middle 90% of the states at the Fermi level have gaps of 0.13 to 0.59 meV, a spread of 167% of their mean. Those gaps fall into two groups, with about 85% of the states near 0.25 and the rest near 0.58 meV.", "The isotropic gap and coherence length may be far off in a crystal with two groups of gaps.", "With an eighth of the points on the mesh for the Fermi surface, λ comes out within 1%, and the transition within 0.1 K. The full mesh's density of states is within 3% of the converged one. The phonons' own mesh wasn't refined. At q = (0, 0, 0.5) and q = (0.5, 0, 0.5) in the reciprocal axes of the cell that is given, where a distortion would double the primitive cell, the phonons are merely interpolated, so an instability there could be missed.", "The remaining notes are on the crystal's structure and ground state.", "Learned potentials relaxed some other structures of this formula and put them higher, and DFT didn't calculate them, so one may still be lower."]}, "run_times": {"this_property": ["Our DFT code, r²SCAN single point, 2 runs (9 atoms): 15 s (54 k-points) and 45 s (637 k-points) on 4 vCPUs (Intel Xeon).", "Our DFT code, r²SCAN relaxation (9 atoms, 250 k-points, 4 steps): 45 s on 4 vCPUs (Intel Xeon).", "Our DFT code, r²SCAN DFPT electron–phonon coupling with its ground state, Boltzmann resistivity and Eliashberg equations (9 atoms, 324 k-points, 12-point q-mesh, 6,144-point fine k- and q-mesh): 19 min on 60 vCPUs (Intel Xeon).", "Together these used 20 vCPU-hours."]}}